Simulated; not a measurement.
{"formula": "LiPbSb", "space_group": "P4/nmm", "property": "relaxed structure and formation energy", "method": {"name": "r²SCAN+rVV10", "program": "dft"}, "notes": ["A learned potential took the relaxation's first steps, and DFT finished it. No distortion of lower symmetry was looked for, except any that an order of spins or orbitals brings, so the crystal may be unstable against one.", "The hull is built from a list of measured and predicted phases of these elements, in the same method. Most of those were relaxed by a learned potential and then loosely by DFT, which in a few left the potential's cell as it was.", "Without spin–orbit coupling, which lowers free atoms of Tl, Pb, Bi and Po, the cohesive energy is too high.", "The formation energy is relative to bcc Li, fcc Pb and rhombohedral Sb.", "Our list of phases has no other structure of this formula, so none was compared.", "Without spin–orbit coupling, the gap in r²SCAN+rVV10 of a compound of Pb, Bi or Po can be far wider than the real one, as it is in PbTe and Bi₂Te₃.", "With spin–orbit coupling a gap in r²SCAN+rVV10 is usually too narrow, so it needn't be nearer the real one than the gap without."], "caution": "Some of these results are doubtful; see the notes after them.", "structure": {"origin_choice": 2, "cell": {"a": 4.684, "c": 6.969}, "sites": [["Li", "2a", 0.75, 0.25, 0], ["Pb", "2c", 0.25, 0.25, 0.3248], ["Sb", "2c", 0.25, 0.25, 0.76]], "relaxed_in": "r²SCAN+rVV10", "before_relaxation": {"source": "a calculated one from the Open Quantum Materials Database", "space_group": "P4/nmm", "origin_choice": 2, "cell": {"a": 4.711, "c": 7.003}, "sites": [["Li", "2a", 0.75, 0.25, 0], ["Pb", "2c", 0.25, 0.25, 0.3223], ["Sb", "2c", 0.25, 0.25, 0.7622]]}}, "values": {"formation_energy_eV_per_atom": -0.364, "energy_above_hull_meV_per_atom": 0, "cohesive_energy_eV_per_atom": 2.87, "band_gap_eV": 0.4, "gap_is_direct": false, "least_direct_gap_eV": 1.0, "density_g_per_cm3": 7.3, "volume_Å3_per_atom": 25.48, "magnetic_order": "none", "formation_energy_with_spin_orbit_eV_per_atom": -0.331, "band_gap_with_spin_orbit_eV": 0.0, "states_at_fermi_level_with_spin_orbit_per_eV_per_atom": null, "dimensions_of_bonding": 3, "is_polar": false, "nearest_neighbours_Å": {"Li–Sb": 2.88, "Pb–Sb": 3.03}, "neighbours": {"Li": "4 Sb at 2.88 Å, 4 Pb at 3.26 Å and 4 Li at 3.31 Å", "Pb": "5 Sb (1 at 3.03 and 4 at 3.36 Å) and 4 Li at 3.26 Å", "Sb": "4 Li at 2.88 Å and 5 Pb (1 at 3.03 and 4 at 3.36 Å)"}, "lowest_mixture_of_other_formulas": [{"formula": "Pb3Sb2", "space_group": "R-3m", "share_of_atoms": 0.556, "formation_energy_eV_per_atom": -0.044, "structure_is_from": "Alexandria"}, {"formula": "Li3Sb", "space_group": "P6_3/mmc", "share_of_atoms": 0.444, "formation_energy_eV_per_atom": -0.729, "structure_is_from": "the Materials Project"}], "energy_above_that_mixture_meV_per_atom": -16}, "notes_on_the_results": {"notes": ["The values with spin–orbit coupling rest on a further run, with no atom moved. All the others leave it out. In our tests on four compounds of Pb, formation energies lay 0.12 eV per atom below measured enthalpies on average without the coupling, and 0.03 below with it. Its states at the Fermi level have no value with spin–orbit coupling, since the mesh of k-points doesn't resolve so few.", "With a gap as narrow as this crystal's, r²SCAN+rVV10 can put the wrong valley lowest, as it does in Ge.", "The relaxed crystal is itself among the listed phases, one from OQMD.", "No moments survive from a start with parallel spins.", "The band gap is indirect, from a point near k = (0.36, 0, 0.01) to a point near k = (0.49, 0.13, 0.5). The least direct gap lies at a point near k = (0.42, 0, 0.28). Here k is in the reciprocal axes of the conventional cell.", "With spin–orbit coupling it has no gap, as the valence and conduction bands touch."], "on_the_method": {"known_error": "On compounds with a large volume per atom in our tests, it missed measured formation enthalpies by 0.06 eV per atom and volumes by 1.7% on average. Its competing phases and elements may have used any of our builds. Put on one zero, their energies agreed within 0.13 meV per atom in nine of ten, but about one magnetic run in fifty ended in another state."}}, "run_times": {"relaxation_and_ground_state": ["The learned potential PET-MAD, first guess at the structure, which DFT may not use (6 atoms): 15 s on 4 vCPUs (AMD EPYC).", "r²SCAN+rVV10 single point, 2 runs (6 atoms): 6 s (64 k-points, spin-polarised) and 6 s (72 k-points) on 4 vCPUs.", "r²SCAN+rVV10 relaxation, 2 runs (6 atoms): 12 s (108 k-points, 7 steps) and 15 s (256 k-points, 4 steps) on 4 vCPUs.", "r²SCAN+rVV10 single point with band energies, 5 runs (6 atoms, 150 k-points): from 7 s (bands at 39 k-points) to 14 s (bands at 98 k-points) on 4 vCPUs, summing to 51 s.", "r²SCAN+rVV10+SOC single point with band energies (6 atoms, 72 k-points, bands at 15 k-points): 12 s on 4 vCPUs (Intel Xeon).", "r²SCAN+rVV10+SOC single point with density of states (6 atoms, 108 k-points, 864-point k-mesh for the density of states): 26 s on 16 vCPUs (AMD EPYC).", "Together these used 15 vCPU-minutes."]}}